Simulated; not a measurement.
{"formula": "KAgTiSe3", "space_group": "P2_1/m", "property": "Bader charges", "method": {"name": "r²SCAN+rVV10, with Bader's analysis of the density", "program": "our DFT code", "known_error": "In our tests on over 100 crystals, our DFT code's and VASP's mean charges of an element differed by 0.01 e in the median, and by about 0.3 e at most, in perchlorates, where our DFT code's match a calculation with all the electrons."}, "notes": ["Sites are numbered by element in the order of the structure's list, and are given only where an element's atoms differ by 0.05 e or more.", "A Bader charge is not an oxidation state: in a salt it's usually smaller, and in an alloy it also counts how the atoms share the space.", "Our own script averages the atoms' charges, and gives any maximum of the density on a bond between two like atoms of a non-metal or metalloid to those atoms.", "The remaining notes are on the crystal's structure and ground state.", "r²SCAN+rVV10 puts Cu's and Ag's filled d levels too high, so such a compound's gap is typically 0.6 to 1.1 eV too narrow, and can close."], "structure": {"cell": {"a": 8.144, "b": 3.818, "c": 9.772, "beta": 109.99}, "sites": [["K", "2e", 0.2506, 0.25, 0.2807], ["Ag", "2e", 0.0662, 0.25, 0.608], ["Ti", "2e", 0.6901, 0.25, 0.1594], ["Se", "2e", 0.1101, 0.25, 0.8788], ["Se", "2e", 0.5416, 0.25, 0.8743], ["Se", "2e", 0.7197, 0.25, 0.4247]], "relaxed_in": "r²SCAN+rVV10", "starting_structure": "a calculated one from the Alexandria database"}, "values": {"mean_charges_e": {"K": 0.81, "Ag": 0.17, "Ti": 1.73, "Se": -0.91}, "charges_of_unlike_sites_e": {"Se1": -0.91, "Se2": -0.99, "Se3": -0.81}, "mean_basin_volumes_Å3": {"K": 20.8, "Ag": 19.0, "Ti": 9.9, "Se": 31.0}}, "ground_state": {"method": "r²SCAN+rVV10", "program": "our DFT code", "energy_above_hull_meV_per_atom": 28, "magnetic_order": "none"}, "run_times": {"this_property": ["Our DFT code, r²SCAN+rVV10 single point with Bader charges (12 atoms, 140 k-points): 9 s on 16 vCPUs (AMD EPYC)."]}}